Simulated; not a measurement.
{"formula": "Na3Sc(PO4)2", "space_group": "C2/m", "property": "orbital make-up of the electronic states", "method": {"name": "r²SCAN, with Löwdin's projections of the states", "program": "our DFT code", "known_error": "In our tests on 61 crystals, our DFT code and VASP agreed within 0.05 eV on a centre and 1 point on a share nine times in ten, but another choice of orbitals often changes a share by 10 to 60% of itself, and typically moves a centre by 0.1 eV, or by 0.3 for an early metal's d and 0.7 for a metal's p."}, "notes": ["Our DFT code projects the states on free atoms' orbitals, made orthogonal by Löwdin's method, and our own script averages over energy, so counts and shares are approximate.", "A shell's centre is the mean energy of the middle 80% of its filled states, over all its element's atoms, and its marks are the means around their 10% and 90% points. Its count includes its share of the bonds, so a formally empty shell has one too.", "What a shell has below the lowest energy that is counted, as in the 2s bands of N, O and F, is left out, so its count can be short.", "Energies are from the valence-band top, and states are counted down to −12 eV. A shell may have gaps between its marks, so its centre is a mean and needn't be a level. Weight in a distant band can pull a mark far out, and the centre too.", "The shares of the highest filled and the lowest empty state are means over any states that are degenerate with them. Those within 0.3 eV can differ, since a flatter band nearby can outweigh that state.", "The rest of the states lies in shells that aren't named, such as most elements' outer s, or in no orbital, as between the atoms. Most metals' empty p shells aren't projected on, so their neighbours' counts and shares take in part of that weight.", "The d shell of Sc is wide enough to take in part of the neighbours' states, so its weight in the filled states can be too high.", "The remaining notes are on the crystal's structure and ground state.", "The gap in r²SCAN is typically 20 to 30% too narrow, by our tests."], "structure": {"cell": {"a": 8.644, "b": 5.449, "c": 6.997, "beta": 90.63}, "sites": [["Na", "2a", 0, 0, 0], ["Na", "4i", 0.311, 0, 0.7729], ["Sc", "2c", 0, 0, 0.5], ["P", "4i", 0.3462, 0, 0.2731], ["O", "4i", 0.2345, 0, 0.4432], ["O", "4i", 0.2565, 0, 0.0872], ["O", "8j", 0.0472, 0.2692, 0.7133]], "relaxed_in": "r²SCAN", "starting_structure": "a calculated one, made by putting other elements into a structure from the Materials Project or the Crystallography Open Database and relaxing it with the learned potential PET-OMat"}, "values": {"filled_shells": {"Sc 3d": {"electrons_per_atom": 1.1, "centre_eV": -3.57, "lower_mark_eV": -6.6, "upper_mark_eV": -0.9}, "P 3p": {"electrons_per_atom": 1.1, "centre_eV": -4.98, "lower_mark_eV": -5.7, "upper_mark_eV": -2.9}, "O 2p": {"electrons_per_atom": 5.1, "centre_eV": -2.67, "lower_mark_eV": -5.9, "upper_mark_eV": -0.6}}, "shares_within_0.3_eV_of_the_valence_band_top_percent": {"O 2p": 97, "Sc 3d": 1, "P 3p": 1, "the rest": 2}, "shares_within_0.3_eV_of_the_conduction_band_bottom_percent": {"Sc 3d": 90, "O 2p": 5, "P 3p": 1, "the rest": 4}, "shares_of_the_highest_filled_state_percent": {"O 2p": 98, "Sc 3d": 1, "the rest": 1}, "shares_of_the_lowest_empty_state_percent": {"Sc 3d": 91, "O 2p": 3, "P 3p": 1, "the rest": 5}}, "ground_state": {"method": "r²SCAN", "program": "our DFT code", "energy_above_hull_meV_per_atom": 0, "magnetic_order": "none"}, "run_times": {"this_property": ["Our DFT code, r²SCAN single point with density of states (14 atoms, 144 k-points, 1,152-point k-mesh for the density of states): 49 s on 16 vCPUs (Intel Xeon)."]}}